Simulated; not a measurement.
{"formula": "WPd4", "space_group": "R-3m", "property": "orbital make-up of the electronic states", "method": {"name": "r²SCAN, with Löwdin's projections of the states", "program": "our DFT code", "known_error": "In our tests on 61 crystals, our DFT code and VASP agreed within 0.05 eV on a centre and 1 point on a share nine times in ten, but another choice of orbitals often changes a share by 10 to 60% of itself, and typically moves a centre by 0.1 eV, or by 0.3 for an early metal's d and 0.7 for a metal's p."}, "notes": ["Our DFT code projects the states on free atoms' orbitals, made orthogonal by Löwdin's method, and our own script averages over energy, so counts and shares are approximate.", "A shell's centre is the mean energy of the middle 80% of its filled states, over all its element's atoms, and its marks are the means around their 10% and 90% points. Its count includes its share of the bonds, so a formally empty shell has one too.", "Energies are from the Fermi level, and states are counted down to −12 eV, or −17 for W 5d. A shell may have gaps between its marks, so its centre is a mean and needn't be a level. Weight in a distant band can pull a mark far out, and the centre too.", "Densities of states are of both spins, and are converged to about 5%, except beside narrow peaks and in dips. Those at the Fermi level are averaged over about 0.1 eV, so beside a steep edge they take in its tail.", "The rest of the states lies in shells that aren't named, such as most elements' outer s, or in no orbital, as between the atoms. Most metals' empty p shells aren't projected on, so their neighbours' counts and shares take in part of that weight.", "These states are calculated without spin–orbit coupling, which would split W 5d."], "caution": "The crystal's structure or ground state is in some doubt; see the notes after the results.", "structure": {"cell": {"a": 2.772, "c": 33.911}, "sites": [["W", "3a", 0, 0, 0], ["Pd", "6c", 0, 0, 0.2004], ["Pd", "6c", 0, 0, 0.3984]], "relaxed_in": "r²SCAN", "starting_structure": "a calculated one from the Materials Project"}, "values": {"filled_shells": {"W 5d": {"electrons_per_atom": 4.8, "centre_eV": -3.1, "lower_mark_eV": -5.6, "upper_mark_eV": -0.6}, "Pd 4d": {"electrons_per_atom": 9.2, "centre_eV": -2.84, "lower_mark_eV": -5.0, "upper_mark_eV": -0.7}}, "states_at_the_fermi_level_per_eV_per_atom": 1.08, "mean_states_per_eV_per_atom_in_ranges_from_the_fermi_level": {"−1.5 to 0 eV": 1.39, "−0.3 to 0 eV": 1.2, "0 to 0.3 eV": 0.96, "0 to 1.5 eV": 0.59}, "shares_at_the_fermi_level_percent": {"Pd 4d": 69, "W 5d": 23, "the rest": 8}, "states_at_the_fermi_level_per_eV_per_atom_of_its_element": {"W 5d": 1.23, "Pd 4d": 0.93}}, "ground_state": {"method": "r²SCAN", "program": "our DFT code", "energy_above_hull_meV_per_atom": 102, "magnetic_order": "none"}, "notes_on_the_results": {"notes": ["Within 1.5 eV of the Fermi level the density of states, per eV and atom and averaged over about 0.1 eV, is highest (1.59) at −0.50 eV. Within 1.5 eV of the Fermi level it is lowest (0.46) at +0.45 eV.", "The remaining notes are on the crystal's structure and ground state.", "Another structure of this formula, one built by analogy with a form of WNi₄, in space group I4/m, lies 77 meV per atom below the crystal."]}, "run_times": {"this_property": ["Our DFT code, r²SCAN single point with density of states (5 atoms, 15×15×15 k-mesh, 27×27×27 k-mesh for the density of states): 34 s on 16 vCPUs (AMD EPYC)."]}}